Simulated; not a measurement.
{"material": "amorphous Ta₅₂Ti₂₁Nb₇Te₂₀ oxide", "nominal_atomic_percent": {"Nb": 2.12, "O": 69.65, "Ta": 15.78, "Te": 6.07, "Ti": 6.37}, "how_its_cells_were_made": "The learned potential PET-MAD-S 1.6 cooled 6 melts of about 100 atoms (starting temperature 3800 to 4300 K) at 83 to 95 K/ps, with its pressure corrected to DFT's, to 45% of their starting temperature, and then to 300 K in a few ps. VASP, in r²SCAN+rVV10 without spin, then relaxed each glass's atoms and volume at 0 K. Springs kept the hot anions from pairing. So fast a quench leaves more disorder than a real glass has, and the composition may really crystallise or unmix.", "cell": "Number 3 of 6. One cell's values scatter about the glass's.", "atoms_in_the_cell": {"Nb": 2, "O": 69, "Ta": 16, "Te": 6, "Ti": 6}, "structure": {"method": "A learned potential's quench, last relaxed in r²SCAN+rVV10 by our DFT code.", "cubic_cell_side_angstrom": 11.024, "positions_angstrom": {"Nb": [[8.41, 8.33, 4.69], [8.17, 5.34, 4.83]], "O": [[9.42, 4.36, 5.79], [2.73, 2.78, 9.94], [7.21, 3.37, 10.1], [4.42, 5.54, 5.79], [4.3, 2.84, 6.22], [6.52, 8.61, 1.43], [2.22, 4.9, 4.62], [8.69, 8.98, 6.33], [5.22, 4.25, 8.93], [10.49, 0.91, 2.27], [6.76, 9.14, 4.07], [4.94, 7.01, 3.58], [0.12, 6.94, 10.44], [6.86, 4.05, 4.04], [4.17, 9.32, 8.7], [6.32, 5.47, 0.86], [7.58, 6.7, 3.16], [10.92, 4.84, 1.35], [2.9, 1.58, 7.77], [6.92, 1.67, 5.51], [5.39, 1.9, 3.33], [10.11, 4.9, 8.67], [5.71, 0.14, 0.87], [1.32, 9.18, 0.85], [5.08, 6.73, 9.89], [2.2, 0.09, 5.63], [2.81, 2.22, 4.01], [8.12, 0.69, 10.93], [3.06, 7.17, 7.59], [5.0, 2.77, 0.86], [2.91, 0.93, 1.73], [0.83, 2.72, 5.99], [1.8, 9.57, 3.44], [2.56, 7.29, 4.88], [3.02, 0.16, 10.02], [0.69, 1.1, 10.84], [7.41, 0.35, 2.86], [1.76, 6.49, 2.34], [4.31, 4.36, 3.3], [0.77, 8.89, 6.14], [8.99, 2.55, 7.47], [9.48, 9.77, 3.83], [9.04, 10.32, 8.62], [10.08, 0.06, 6.18], [9.64, 6.81, 4.59], [4.06, 6.65, 1.4], [4.03, 9.22, 6.0], [8.89, 8.07, 10.58], [8.61, 5.41, 10.9], [6.49, 9.6, 9.77], [0.44, 2.5, 8.5], [10.08, 7.8, 8.14], [7.63, 2.78, 1.73], [7.36, 6.75, 5.65], [7.6, 6.25, 8.8], [4.27, 10.05, 3.09], [9.16, 4.74, 3.01], [9.79, 2.82, 0.21], [0.58, 5.41, 6.7], [2.74, 4.4, 7.63], [5.51, 1.2, 9.63], [2.71, 5.3, 10.41], [6.76, 4.2, 6.49], [3.98, 9.31, 0.58], [9.89, 10.08, 0.4], [0.68, 10.52, 8.42], [9.15, 1.8, 4.22], [2.38, 3.65, 1.54], [10.27, 7.37, 2.17]], "Ta": [[10.39, 9.56, 7.29], [3.23, 6.09, 3.42], [8.28, 9.87, 10.18], [6.52, 1.96, 0.11], [6.06, 10.09, 2.58], [2.48, 1.9, 5.83], [10.69, 8.27, 0.59], [3.82, 2.59, 2.42], [10.58, 3.73, 7.27], [2.32, 5.8, 6.32], [4.76, 10.49, 10.18], [1.51, 1.0, 9.15], [2.72, 10.12, 1.86], [6.57, 5.26, 9.97], [6.11, 6.88, 2.1], [7.35, 2.12, 3.58]], "Te": [[4.69, 8.11, 7.35], [1.48, 3.94, 10.95], [10.92, 5.75, 3.07], [7.14, 2.47, 7.2], [3.4, 7.06, 10.7], [10.43, 0.38, 4.26]], "Ti": [[2.28, 9.26, 5.2], [3.78, 3.25, 8.43], [5.19, 4.11, 5.21], [10.07, 1.02, 0.61], [9.5, 6.52, 9.29], [9.06, 4.17, 1.09]]}}, "density": {"method": "The volume that VASP's r²SCAN+rVV10 gave after the learned potential's quench.", "known_error": "It was 4% from the measured density (root mean square) in 45 oxide glasses and dense films.", "g_per_cm3": 6.49}, "thermal_conductivity": {"method": "Calculated by the harmonic theory of Allen and Feldman, in r²SCAN+rVV10 without spin, by our plane-wave PAW DFT code. That relaxed the cell's atoms again at its volume, to 0.003 eV/Å, and found its force constants by perturbation theory, at 500 eV and Γ. They were interpolated to 4×4×4 wavevectors, with the long-ranged forces of the Born charges. A mode's diffusivity sums its couplings to the others by the heat flux, and we gave that sum's delta function a Gaussian's standard deviation of 1.1 meV, which is four spacings of the lower half of the modes. The modes have Bose–Einstein statistics, and the structure is frozen at every temperature. Anharmonicity, the long free paths of sound waves, any electrons' heat and a film's interfaces are left out.", "known_error": "It usually reads low, and it failed its check on films. For about 55 bulk oxide glasses at room temperature, it gave a median 0.8 of the measured value, and 0.65 to 1.1 for eight in ten. About a quarter of those were measured as diffusivities, which we multiplied by our own heat capacities. For 19 oxide and nitride films the median was 0.8 too, but that range was 0.5 to 1.6, and it predicted the changes between one laboratory's films no better than assuming none. In–Zn and In–Ga–Zn oxides read 0.45 to 0.75, and no oxide of Hf or Zr could be checked. Other temperatures are nearly unchecked, and the cold values can be much lower still, as Si₃N₄'s was at 100 K.", "at_300_k_w_per_m_k": 0.7, "along_x_y_and_z_at_300_k_w_per_m_k": [0.728, 0.7, 0.672], "by_temperature_w_per_m_k": {"100 K": 0.363, "150 K": 0.492, "200 K": 0.584, "250 K": 0.651, "300 K": 0.7, "400 K": 0.764, "500 K": 0.801, "600 K": 0.824}}, "dielectric_response": {"method": "Perturbation theory in r²SCAN+rVV10 by our DFT code, on a shifted 2×2×2 mesh, with the ions' part from the harmonic modes at Γ. One soft mode can dominate that part in a cell.", "known_error": "These weren't themselves checked against measurements. In 356 oxide cells both constants were a median 2% above those of a method in VASP, whose static constant erred by about 25% against measured oxides. That one was 1.6 to 1.8 times too high for five of nine films with much La or Zr, and only 0.4 to 0.6 of the four highest measured constants, those of Nb₂O₅, SrTa₂O₆, LaLuO₃ and a bismuth borate.", "electronic_dielectric_constant": 4.7, "static_dielectric_constant": 25.3, "mean_born_charges_e": {"Nb": 6.0, "O": -2.53, "Ta": 6.51, "Te": 4.54, "Ti": 5.16}}, "run_times": ["r²SCAN+rVV10 relaxation, perturbation theory with a field and Allen–Feldman sums in our DFT code (99 atoms): 711 s on 16 vCPUs (AMD EPYC)."]}